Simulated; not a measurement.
{"formula": "ZnSc2O4", "space_group": "Fd-3m", "property": "point defect", "of": {"defect": "N on O's site"}, "method": {"name": "HSE06 supercell at one k-point, with the atoms held where r²SCAN left them after a search in PBEsol, and corrected for its size", "program": "VASP 6.6.1, with our DFT code for the band gap and the permittivities, and pydefect 0.10.1 for the correction", "known_error": "Only two deep acceptors' levels were checked, which were 0.06 and 0.13 eV deeper than measured."}, "notes": ["Charges from +1 to −1 were calculated, in a supercell of 84 atoms whose images lie 10.7 Å apart. There, at one mean-value k-point, away from Γ, VASP relaxed ten defect structures with PBEsol, and then, with r²SCAN, the best at each charge that the defect held. A relaxation stops, often at its first step in the second functional, once it is predicted to gain under 4 meV more in the first or 8 meV in the second, and that gain is counted. One that runs out of steps may have up to 50 meV left. The size correction (after Kumagai and Oba) uses a static permittivity of 15.5.", "Each charge's spin was chosen at a k-point that splits degenerate levels, and in PBEsol unless another came close there, so a higher one may be the true one. Only the nearest neighbours are listed, so longer bonds may be left out.", "The remaining notes are on the crystal's structure and ground state.", "The gap in r²SCAN is typically 20 to 30% too narrow, by our tests."], "caution": "Some of these results are doubtful; see the notes after them.", "values": {"host_band_gap_eV": 4.88, "stable_charges": [1, 0, -1], "transition_levels": [{"charges": "+1/0", "above_valence_band_eV": 1.48, "below_conduction_band_eV": 3.4}, {"charges": "0/-1", "above_valence_band_eV": 2.09, "below_conduction_band_eV": 2.78}]}, "structure": {"origin_choice": 2, "cell": {"a": 8.727}, "sites": [["Zn", "8a", 0.125, 0.125, 0.125], ["Sc", "16d", 0.5, 0.5, 0.5], ["O", "32e", 0.2587, 0.2587, 0.2587]], "relaxed_in": "r²SCAN", "starting_structure": "a calculated one from the Open Quantum Materials Database"}, "ground_state": {"method": "r²SCAN", "program": "our DFT code", "energy_above_hull_meV_per_atom": 41, "magnetic_order": "none"}, "notes_on_the_results": {"notes": ["VASP then ran HSE06 on three of the defect's structures and on the perfect cell, with the atoms held. Those are the states that were stable in r²SCAN or might become so, and the hybrid hasn't tested any other charge. The valence-band top is the perfect cell's highest level, moved by r²SCAN's step from its k-point to the true top, and the gap of 4.9 eV is HSE06's by our DFT code.", "As the Fermi level rises through the gap, the defect's charge goes from +1 to 0, then −1. (+1/0) lies 1.48 eV above the valence-band top and 3.40 eV below the conduction-band bottom. (0/−1) lies 2.09 eV above the valence-band top and 2.78 eV below the conduction-band bottom.", "Counting from the valence-band top, the study from r²SCAN's energies, in the same gap, has (+1/0) at 1.49 eV; (0/−1) at 2.06 eV.", "At a charge of −1, it has 1 Zn at 1.92 Å and 3 Sc at 2.06 Å, where O had 1 Zn at 2.02 Å and 3 Sc at 2.11 Å. At a charge of 0, with one unpaired electron and 76% of the atoms' spin on one N, it has 1 Zn at 1.95 Å and 3 Sc at 2.21 Å, where O had 1 Zn at 2.02 Å and 3 Sc at 2.11 Å. At a charge of +1, with two unpaired electrons and 82% of the atoms' spin on one N, it has 1 Zn at 1.97 Å and 3 Sc at 2.40 Å, where O had 1 Zn at 2.02 Å and 3 Sc at 2.11 Å.", "HSE06 often makes so wide a gap too narrow, by a few tenths of an eV or, in the widest, by over 2 eV, so levels may lie further from one edge or both than is given, and one just inside the true gap may be missed."]}, "run_times": {"this_property": ["Our DFT code, r²SCAN single point (14 atoms, 4×4×4 k-mesh): 3 s on 4 vCPUs (AMD EPYC 9R45).", "Our DFT code, HSE06 single point (14 atoms, 3×3×3 k-mesh): 9 s on 16 vCPUs (AMD EPYC).", "Our DFT code, r²SCAN single point with band energies (14 atoms, 5×5×5 k-mesh, bands at 4 k-points): 6 s on 4 vCPUs (Intel Xeon Platinum 8375C).", "Our DFT code, r²SCAN DFPT Γ-point phonons, permittivity and Born charges with their ground state (14 atoms, 4×4×4 k-mesh, further k-points of its own for the field's response): 87 s on 4 vCPUs (Intel Xeon Platinum 8375C).", "pydefect, finite-size charge corrections, 11 runs: 2 to 3 s each on 4 vCPUs (AMD EPYC), summing to 29 s.", "Its runs, timed or not, include those on the perfect crystal, and the semilocal search for the defect's structures."]}}